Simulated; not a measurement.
{"formula": "Zn2Ge3O8", "space_group": "C2/m", "property": "lattice thermal conductivity", "of": {"temperature_K": 600}, "method": {"name": "the phonons' Boltzmann equation with three-phonon, four-phonon and isotope scattering, and wave-like tunnelling between branches, on forces from r²SCAN", "program": "The DFT code, phono3py 4.13 and FourPhonon 1.3, with our own scripts for the force constants", "known_error": "In our test of r²SCAN near 300 K on 7 crystals with such strongly damped phonons, it was typically a factor of 1.4 from the measured value, and mostly too low."}, "notes": ["The crystal is taken as perfectly ordered, and any mixing of its elements on one kind of site, as in a solid solution, would usually lower the conductivity, and greatly if their masses differ widely.", "The conductivity is a mean over directions, for the perfect lattice as it is at 0 K, whether or not that survives to this temperature.", "The force constants were fitted to the forces in 108 randomly displaced supercells, with Born charges found by perturbation theory with r²SCAN.", "The strongest bonds set the cubic forces' share, which says little of a loosely held atom.", "The carriers' medians are weighted by the heat that each mode carries, and that of the free path needn't be the product of the other two. These medians follow whichever modes still carry the heat, so more scattering can raise them.", "Branches are counted from the lowest at each wavevector.", "The phonons' mesh has 630 wavevectors, and a listed mode's share of the heat is that of all its equivalent wavevectors together. The modes nearest Γ also stand for the longer waves that the mesh misses, so their shares, and those of the lowest frequencies, depend on the mesh.", "Tunnelling between branches is in the conductivity, and is left out of the shares of the heat and of the medians.", "The grains' walls are taken to scatter every phonon. The values by axis within one grain have the bulk crystal's tunnelling.", "An element's sites are numbered in the order in which the structure lists them.", "Wavevectors q are in the reciprocal axes of the conventional cell.", "The remaining notes are on the crystal's structure and ground state.", "The gap in r²SCAN is typically 20 to 30% too narrow, by our tests."], "caution": "Some of these results are doubtful; see the notes after them.", "structure": {"cell": {"a": 9.794, "b": 5.693, "c": 4.926, "beta": 101.47}, "sites": [["Zn", "4i", 0.2929, 0, 0.9027], ["Ge", "2a", 0, 0, 0], ["Ge", "4h", 0, 0.2578, 0.5], ["O", "4i", 0.0993, 0, 0.3664], ["O", "4i", 0.3944, 0, 0.6006], ["O", "8j", 0.1137, 0.2261, 0.8645]], "relaxed_in": "r²SCAN", "starting_structure": "a calculated one from the Alexandria database"}, "values": {"conductivity_W_per_m_K": 5.3, "conductivity_by_axis_W_per_m_K": {"a": 4.6, "b": 4.9, "c": 6.4}, "isotopically_pure_conductivity_W_per_m_K": 5.3, "conductivity_in_100_nm_grains_W_per_m_K": 3.9, "conductivity_by_axis_within_one_100_nm_grain_W_per_m_K": {"a": 3.0, "b": 4.1, "c": 4.8}, "frequency_below_which_heat_is_carried_in_100_nm_grains_cm-1": {"50%": 84, "90%": 328}, "percent_of_heat_by_the_lowest_three_branches_in_100_nm_grains": 75, "lattice_thermal_diffusivity_mm2_per_s": 1.4, "isochoric_heat_capacity_MJ_per_m3_K": 3.65, "heat_carriers": {"median_free_path_nm": 27, "median_speed_km_per_s": 4.0, "median_lifetime_ps": 5.5, "percent_of_heat_capacity_that_carries_half_the_heat": 0.47}, "frequency_below_which_heat_is_carried_cm-1": {"50%": 69, "90%": 253}, "percent_of_heat_by_frequency_cm-1": {"0 to 50": 28, "50 to 100": 47, "100 to 150": 9, "150 to 200": 4, "200 to 250": 2, "250 to 300": 2, "300 to 350": 1, "350 to 400": 1, "400 to 450": 1, "over 450": 4}, "percent_of_heat_by_branch": {"1": 23, "2": 35, "3": 24, "4": 1, "5": 1, "6": 1, "7 to 39": 15}, "modes_that_carry_the_most_heat": [{"branch": 3, "at": "q = (0, 0, 1/9)", "equivalent_wavevectors": 2, "frequency_cm-1": 57, "speed_km_per_s": 7.5, "lifetime_ps": 16, "percent_of_heat": 3.6}, {"branch": 1, "at": "q = (0, 0, 1/9)", "equivalent_wavevectors": 2, "frequency_cm-1": 25, "speed_km_per_s": 4.3, "lifetime_ps": 47, "percent_of_heat": 3.4}, {"branch": 3, "at": "q = (1/5, 0, 0)", "equivalent_wavevectors": 2, "frequency_cm-1": 46, "speed_km_per_s": 6.5, "lifetime_ps": 22, "percent_of_heat": 3.2}, {"branch": 2, "at": "q = (1/5, 0, 0)", "equivalent_wavevectors": 2, "frequency_cm-1": 19, "speed_km_per_s": 3.1, "lifetime_ps": 97, "percent_of_heat": 3.2}, {"branch": 3, "at": "q = (0, 1/7, 0)", "equivalent_wavevectors": 2, "frequency_cm-1": 65, "speed_km_per_s": 7.3, "lifetime_ps": 12, "percent_of_heat": 2.9}, {"branch": 2, "at": "q = (1/5, 0, −1/9)", "equivalent_wavevectors": 2, "frequency_cm-1": 33, "speed_km_per_s": 4.5, "lifetime_ps": 37, "percent_of_heat": 2.8}, {"branch": 3, "at": "q = (1/5, 0, −1/9)", "equivalent_wavevectors": 2, "frequency_cm-1": 65, "speed_km_per_s": 7.3, "lifetime_ps": 14, "percent_of_heat": 2.6}, {"branch": 2, "at": "q = (1/5, 1/7, 0)", "equivalent_wavevectors": 4, "frequency_cm-1": 44, "speed_km_per_s": 5.6, "lifetime_ps": 9.1, "percent_of_heat": 2.0}], "heat_capacity_weighted_anharmonic_linewidth_percent_of_frequency": 4.4, "cubic_forces_at_classical_thermal_displacements_percent_of_harmonic": 19, "four_phonon_percent_of_heat_carrying_phonons_scattering": 12, "tunnelling_percent_of_conductivity": 14}, "ground_state": {"method": "r²SCAN", "program": "dft", "energy_above_hull_meV_per_atom": 34, "magnetic_order": "none"}, "notes_on_the_results": {"notes": ["The conductivity would be 12% higher without four-phonon scattering, and 1% lower in the relaxation-time approximation.", "Our own correction for the longest sound waves, which phono3py's mesh samples poorly, gives 14% of the conductivity.", "Tunnelling isn't calculated again for the mean values without four-phonon scattering, with one isotope of each element and in grains, but is held at 0.74 W/(m K).", "By the fitted force constants, the lowest optical mode at Γ is 132 cm⁻¹, with 98% of its kinetic energy on Zn; and the lowest mode of the waves that double the cell, at the zone-boundary point q = (1, 0, 0), is 30 cm⁻¹, moving the atoms mostly along b, with 62% of its kinetic energy on Ge (41% on Ge2 and 21% on Ge1) and 32% on O (15% on O3). Under 40 cm⁻¹ the fit can be off by tens of cm⁻¹, and can hide a weak instability.", "At 600 K its phonons are strongly damped. Heat then also shifts their frequencies, which is left out, and can change the value by a third or more.", "A separate calculation of its harmonic spectrum, by frozen waves, found no imaginary mode at its own wavevectors.", "The remaining notes are on the crystal's structure and ground state.", "Another structure of this formula, one from the Materials Project in space group P4_332, lies 28 meV per atom below the crystal."]}, "run_times": {"this_property": ["Drawing of randomly displaced supercells: 2 s on 4 vCPUs (Intel Xeon).", "r²SCAN single point, 60 runs: from 12 s (39 atoms, 6 k-points) to 31 s (65 atoms, 6 k-points) on 4 vCPUs (AMD EPYC), summing to 19 min.", "r²SCAN single point, 52 runs: from 9 s to 25 s (both of those: 65 atoms, 9 k-points) on 16 vCPUs, summing to 11 min.", "r²SCAN DFPT permittivity and Born charges with their ground state (13 atoms, 135 k-points, further k-points of its own for the field's response): 23 s on 16 vCPUs (AMD EPYC).", "phono3py and FourPhonon, phonon Boltzmann transport with three-phonon scattering and randomly sampled four-phonon processes, after a fit of force constants to given forces (13 atoms, 630 three-phonon q-points): 6.4 min on 16 vCPUs (AMD EPYC).", "Together these used 6.1 vCPU-hours."]}}